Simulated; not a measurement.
{"formula": "C30H30O6S2", "space_group": "C2", "property": "electric field gradients and quadrupole couplings", "method": {"name": "r²SCAN+rVV10", "program": "dft", "known_error": "In our tests on 74 crystals, 83 quadrupole couplings of various elements lay typically 10% from the measured ones, and within 25% four times in five, though small ones can be far off."}, "notes": ["The gradients are for atoms at rest. Vzz is the tensor's principal value of largest size. A coupling is the size of eQVzz/h, for the isotope's tabulated quadrupole moment Q (Stone, IAEA, INDC(NDS)-0833, 2021). A site's number counts its element's sites in the structure's order.", "Our tests had no ²H. Where water or a CH₃, NH₃ or NH₄ group turns, a measured coupling is an average, and can be far smaller.", "The remaining notes are on the crystal's structure and ground state.", "In a crystal of molecules, the gap in r²SCAN+rVV10 was typically 35 to 45% narrower than by G₀W₀ in our tests."], "caution": "Some of these results are doubtful; see the notes after them.", "values": {"sites": {"C1": {"Vzz_1e21_V_per_m2": 2.15, "asymmetry": 0.52}, "C2": {"Vzz_1e21_V_per_m2": 4.32, "asymmetry": 0.04}, "C3": {"Vzz_1e21_V_per_m2": -4.14, "asymmetry": 0.8}, "C4": {"Vzz_1e21_V_per_m2": 3.14, "asymmetry": 0.21}, "C5": {"Vzz_1e21_V_per_m2": -2.93, "asymmetry": 0.37}, "C6": {"Vzz_1e21_V_per_m2": 2.84, "asymmetry": 0.01}, "C7": {"Vzz_1e21_V_per_m2": 0.72, "asymmetry": 0.59}, "C8": {"Vzz_1e21_V_per_m2": 3.14, "asymmetry": 0.22}, "C9": {"Vzz_1e21_V_per_m2": 2.97, "asymmetry": 0.09}, "C10": {"Vzz_1e21_V_per_m2": 3.23, "asymmetry": 0.23}, "C11": {"Vzz_1e21_V_per_m2": 2.74, "asymmetry": 0.1}, "C12": {"Vzz_1e21_V_per_m2": 2.6, "asymmetry": 0.17}, "C13": {"Vzz_1e21_V_per_m2": 2.91, "asymmetry": 0.21}, "C14": {"Vzz_1e21_V_per_m2": -2.13, "asymmetry": 0.34}, "C15": {"Vzz_1e21_V_per_m2": -2.29, "asymmetry": 0.18}, "H1": {"Vzz_1e21_V_per_m2": 2.52, "asymmetry": 0.06, "isotope": "2H", "quadrupole_coupling_size_MHz": 0.174, "highest_NQR_line_MHz": 0.133}, "H2": {"Vzz_1e21_V_per_m2": 2.68, "asymmetry": 0.07, "isotope": "2H", "quadrupole_coupling_size_MHz": 0.186, "highest_NQR_line_MHz": 0.142}, "H3": {"Vzz_1e21_V_per_m2": 2.71, "asymmetry": 0.09, "isotope": "2H", "quadrupole_coupling_size_MHz": 0.187, "highest_NQR_line_MHz": 0.145}, "H4": {"Vzz_1e21_V_per_m2": 2.79, "asymmetry": 0.04, "isotope": "2H", "quadrupole_coupling_size_MHz": 0.193, "highest_NQR_line_MHz": 0.146}, "H5": {"Vzz_1e21_V_per_m2": 2.82, "asymmetry": 0.09, "isotope": "2H", "quadrupole_coupling_size_MHz": 0.195, "highest_NQR_line_MHz": 0.151}, "H6": {"Vzz_1e21_V_per_m2": 2.78, "asymmetry": 0.07, "isotope": "2H", "quadrupole_coupling_size_MHz": 0.192, "highest_NQR_line_MHz": 0.147}, "H7": {"Vzz_1e21_V_per_m2": 2.68, "asymmetry": 0.08, "isotope": "2H", "quadrupole_coupling_size_MHz": 0.186, "highest_NQR_line_MHz": 0.143}, "H8": {"Vzz_1e21_V_per_m2": 2.85, "asymmetry": 0.05, "isotope": "2H", "quadrupole_coupling_size_MHz": 0.197, "highest_NQR_line_MHz": 0.15}, "H9": {"Vzz_1e21_V_per_m2": 2.84, "asymmetry": 0.07, "isotope": "2H", "quadrupole_coupling_size_MHz": 0.196, "highest_NQR_line_MHz": 0.151}, "H10": {"Vzz_1e21_V_per_m2": 2.87, "asymmetry": 0.04, "isotope": "2H", "quadrupole_coupling_size_MHz": 0.198, "highest_NQR_line_MHz": 0.151}, "H11": {"Vzz_1e21_V_per_m2": 2.83, "asymmetry": 0.04, "isotope": "2H", "quadrupole_coupling_size_MHz": 0.196, "highest_NQR_line_MHz": 0.149}, "H12": {"Vzz_1e21_V_per_m2": 2.59, "asymmetry": 0.06, "isotope": "2H", "quadrupole_coupling_size_MHz": 0.179, "highest_NQR_line_MHz": 0.137}, "H13": {"Vzz_1e21_V_per_m2": 2.85, "asymmetry": 0.07, "isotope": "2H", "quadrupole_coupling_size_MHz": 0.197, "highest_NQR_line_MHz": 0.151}, "H14": {"Vzz_1e21_V_per_m2": 2.81, "asymmetry": 0.04, "isotope": "2H", "quadrupole_coupling_size_MHz": 0.194, "highest_NQR_line_MHz": 0.148}, "H15": {"Vzz_1e21_V_per_m2": 2.89, "asymmetry": 0.06, "isotope": "2H", "quadrupole_coupling_size_MHz": 0.2, "highest_NQR_line_MHz": 0.153}, "O1": {"Vzz_1e21_V_per_m2": 17.8, "asymmetry": 0.95, "Vzz_axis": "at 33° to its shortest bond (to C)", "isotope": "17O", "quadrupole_coupling_size_MHz": 11.0, "highest_NQR_line_MHz": 2.93}, "O2": {"Vzz_1e21_V_per_m2": 16.2, "asymmetry": 0.24, "Vzz_axis": "towards a neighbouring S", "isotope": "17O", "quadrupole_coupling_size_MHz": 10.0, "highest_NQR_line_MHz": 2.98}, "O3": {"Vzz_1e21_V_per_m2": -19.6, "asymmetry": 0.8, "Vzz_axis": "at 90° to its shortest bond (to C)", "isotope": "17O", "quadrupole_coupling_size_MHz": 12.1, "highest_NQR_line_MHz": 3.31}, "S": {"Vzz_1e21_V_per_m2": -19.2, "asymmetry": 0.2, "isotope": "33S", "quadrupole_coupling_size_MHz": 32.2, "highest_NQR_line_MHz": 16.2}}}, "structure": {"cell": {"a": 13.338, "b": 10.457, "c": 9.907, "beta": 113.39}, "sites": [["C", "4c", 0.0594, 0.0107, 0.0447], ["C", "4c", 0.0704, 0.742, 0.3758], ["C", "4c", 0.0828, 0.8524, 0.7838], ["C", "4c", 0.111, 0.1061, 0.1478], ["C", "4c", 0.1227, 0.9104, 0.0276], ["C", "4c", 0.1432, 0.4898, 0.1896], ["C", "4c", 0.1623, 0.3836, 0.4266], ["C", "4c", 0.1754, 0.5791, 0.1109], ["C", "4c", 0.171, 0.1374, 0.6659], ["C", "4c", 0.2018, 0.4741, 0.3412], ["C", "4c", 0.223, 0.1016, 0.2312], ["C", "4c", 0.2044, 0.0479, 0.5886], ["C", "4c", 0.2149, 0.5, 0.7833], ["C", "4c", 0.2336, 0.9043, 0.1162], ["C", "4c", 0.2324, 0.1539, 0.8151], ["H", "4c", 0.0332, 0.9391, 0.7429], ["H", "4c", 0.0615, 0.1839, 0.1603], ["H", "4c", 0.1048, 0.823, 0.4496], ["H", "4c", 0.0837, 0.4156, 0.4253], ["H", "4c", 0.0901, 0.6542, 0.4399], ["H", "4c", 0.0705, 0.4324, 0.1342], ["H", "4c", 0.1038, 0.738, 0.2914], ["H", "4c", 0.0983, 0.1951, 0.612], ["H", "4c", 0.1285, 0.5922, -0.0058], ["H", "4c", 0.1274, 0.4951, 0.7204], ["H", "4c", 0.1471, 0.2883, 0.378], ["H", "4c", 0.1681, 0.8702, 0.8024], ["H", "4c", 0.1582, 0.0371, 0.471], ["H", "4c", 0.22, 0.3762, 0.5407], ["H", "4c", 0.2631, 0.1781, 0.3073], ["O", "4c", 0.0459, 0.7514, 0.689], ["O", "4c", 0.072, 0.3035, 0.8163], ["O", "4c", 0.0775, 0.8176, 0.923], ["S", "4c", 0.1886, 0.2737, 0.9115]], "relaxed_in": "r²SCAN+rVV10", "starting_structure": "a measured one from the Crystallography Open Database"}, "ground_state": {"method": "r²SCAN+rVV10", "program": "dft", "energy_above_hull_meV_per_atom": 228, "magnetic_order": "none"}, "notes_on_the_results": {"notes": ["By Löwdin's projections, O1's p orbital along the axis of Vzz holds 1.24 electrons, and the two across it 1.74 each on average; O2's p orbital along the axis of Vzz holds 1.37 electrons, and the two across it 1.80 each on average; O3's p orbital along the axis of Vzz holds 1.89 electrons, and the two across it 1.42 each on average. These counts move charge from anions to cations, so they compare only between sites with like neighbours, and to about 0.03 electron. In our tests such counts followed large changes of a gradient, but not always those of about 10%.", "Where the asymmetry is near 1, Vzz's sign and axis say little.", "The remaining notes are on the crystal's structure and ground state.", "Its volume ends 9% smaller than in the measured structure from which it began. The calculation leaves out thermal and zero-point expansion."]}, "run_times": {"this_property": ["r²SCAN+rVV10 single point with electric field gradients (68 atoms, 60 k-points): 18 s on 16 vCPUs (AMD EPYC).", "r²SCAN+rVV10 single point (68 atoms, 60 k-points): 61 s on 16 vCPUs (Intel Xeon).", "Together these used 21 vCPU-minutes."]}}